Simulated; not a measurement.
{"series": "Mg in place of Al at the grain boundaries of IrAl (CsCl type)", "what_changes": "the boundary", "about": "These values are gathered from the members' own records, and the series may have further members that aren't given here. A pair of members is compared in the methods that have both. The methods disagree on it if two put it in opposite orders, each by more than any stated margin, and it's otherwise too close to tell if one is within that margin. Signs are counted likewise. A percentage is null where the mean size is within the margin. Agreement between methods doesn't show that they're right.", "quantities": [{"quantity": "segregation energy, in eV: the guest's lowest form at the boundary less its lowest in the bulk, so negative where it's bound", "methods_and_checks": ["r²SCAN relaxations, from a learned potential's search, with the other methods as single points on those structures, scaled to their own lattices. They're at 0 K, with one guest in a small periodic cell. A guest is kept to its named sort of site, in the bulk too, though it may prefer another. In our tests on 6 cases in conducting compounds, twice the area moved the lowest segregation energy by 0.03 eV on average (3% of the mean size, and at most 0.05 eV), and the change in the work of separation by 0.02 eV on average (2% of the mean size, and at most 0.03 eV). Harder searches on other potentials found a form over 0.05 eV lower, in the bulk or at the boundary, in 1 of 20 random cases, and on the faces in 1 of 20. The wider cells were of NiAl, RuAl and TiN, the searches were in those, ZrN and TaN, and neither had a silicide or an antisite. Too few measurements could be compared to pass or fail our segregation energies in conducting compounds. Against the only one, a loosely measured free energy in NiAl, r²SCAN bound the guest too strongly, by 438% of the measured size."], "members": [{"member": "Σ3 (112)[1-10] symmetric tilt boundary", "r²SCAN": 0.08, "PBEsol": 0.08, "RPBE": 0.07}, {"member": "Σ5 (310)[001] symmetric tilt boundary", "r²SCAN": 0.04, "PBEsol": 0.03, "RPBE": -0.01}, {"member": "Σ3 (111)[1-10] symmetric tilt boundary", "r²SCAN": -0.08, "PBEsol": -0.11, "RPBE": -0.16}], "agreement": {"margin": 0.05, "all methods": {"on_each_member's_sign": {"agree": 2, "disagree": 0, "too_close_to_tell": 1}, "on_each_pair's_order": {"agree": 2, "disagree": 0, "too_close_to_tell": 1}}, "PBEsol against r²SCAN": {"on_each_member's_sign": {"agree": 2, "disagree": 0, "too_close_to_tell": 1}, "on_each_pair's_order": {"agree": 2, "disagree": 0, "too_close_to_tell": 1}, "mean_difference": -0.0133, "mean_absolute_difference_as_percent_of_the_mean_size": 20.0, "mean_absolute_difference_in_changes_between_members_as_percent_of_their_mean_size": 18.8}, "RPBE against r²SCAN": {"on_each_member's_sign": {"agree": 2, "disagree": 0, "too_close_to_tell": 1}, "on_each_pair's_order": {"agree": 2, "disagree": 0, "too_close_to_tell": 1}, "mean_difference": -0.0467, "mean_absolute_difference_as_percent_of_the_mean_size": 70.0, "mean_absolute_difference_in_changes_between_members_as_percent_of_their_mean_size": 43.8}}}, {"quantity": "change in the ideal work of separation, in eV for each guest, when the boundary is parted into two free faces, with the guest in its lowest form on or just under either face", "methods_and_checks": ["r²SCAN relaxations, from a learned potential's search, with the other methods as single points on those structures, scaled to their own lattices. They're at 0 K, with one guest in a small periodic cell. A guest is kept to its named sort of site, in the bulk too, though it may prefer another. In our tests on 6 cases in conducting compounds, twice the area moved the lowest segregation energy by 0.03 eV on average (3% of the mean size, and at most 0.05 eV), and the change in the work of separation by 0.02 eV on average (2% of the mean size, and at most 0.03 eV). Harder searches on other potentials found a form over 0.05 eV lower, in the bulk or at the boundary, in 1 of 20 random cases, and on the faces in 1 of 20. The wider cells were of NiAl, RuAl and TiN, the searches were in those, ZrN and TaN, and neither had a silicide or an antisite. Too few measurements could be compared to pass or fail our changes to cohesion in conducting compounds. r²SCAN had the right sign for 0 of 2 guests that mechanical tests find to strengthen NiAl's boundaries, or for 2 of 2 with the guest left where the cut finds it. No other compound was checked."], "members": [{"member": "Σ3 (112)[1-10] symmetric tilt boundary", "r²SCAN": 0.17, "PBEsol": 0.04, "RPBE": 0.08}, {"member": "Σ5 (310)[001] symmetric tilt boundary", "r²SCAN": 0.08, "PBEsol": -0.03, "RPBE": 0.03}, {"member": "Σ3 (111)[1-10] symmetric tilt boundary", "note": "So its faces are metastable, and the value of a guest that disturbs them is unsure by up to about 0.3 eV.", "r²SCAN": 0.22, "PBEsol": 0.1, "RPBE": 0.18}], "agreement": {"margin": 0.05, "all methods": {"on_each_member's_sign": {"agree": 1, "disagree": 0, "too_close_to_tell": 2}, "on_each_pair's_order": {"agree": 1, "disagree": 0, "too_close_to_tell": 2}}, "PBEsol against r²SCAN": {"on_each_member's_sign": {"agree": 1, "disagree": 0, "too_close_to_tell": 2}, "on_each_pair's_order": {"agree": 2, "disagree": 0, "too_close_to_tell": 1}, "mean_difference": -0.12, "mean_absolute_difference_as_percent_of_the_mean_size": 76.6, "mean_absolute_difference_in_changes_between_members_as_percent_of_their_mean_size": 14.3}, "RPBE against r²SCAN": {"on_each_member's_sign": {"agree": 2, "disagree": 0, "too_close_to_tell": 1}, "on_each_pair's_order": {"agree": 1, "disagree": 0, "too_close_to_tell": 2}, "mean_difference": -0.06, "mean_absolute_difference_as_percent_of_the_mean_size": 38.3, "mean_absolute_difference_in_changes_between_members_as_percent_of_their_mean_size": 35.7}}}]}